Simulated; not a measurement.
{"formula": "Cs2KSn2Br7", "space_group": "I4/mmm", "property": "relaxed structure and formation energy", "method": {"name": "r²SCAN+rVV10", "program": "our DFT code"}, "notes": ["A learned potential took the relaxation's first steps, and DFT finished it. No distortion of lower symmetry was looked for, except any that an order of spins or orbitals brings, so the crystal may be unstable against one.", "The values with spin–orbit coupling rest on a further run, with no atom moved. All the others leave it out.", "The hull is built from a list of measured and predicted phases of these elements, in the same method. Most of those were relaxed by a learned potential and then loosely by DFT, which in a few left the potential's cell as it was.", "A label such as Br1 counts that element's sites, in the structure's order.", "The formation energy is relative to bcc Cs, bcc K, grey Sn and solid Br₂.", "Our list of phases has no other structure of this formula, so none was compared.", "With spin–orbit coupling a gap in r²SCAN+rVV10 is usually too narrow, so it needn't be nearer the real one than the gap without."], "caution": "Some of these results are doubtful; see the notes after them.", "structure": {"cell": {"a": 5.748, "c": 29.117}, "sites": [["Cs", "4e", 0, 0, 0.1787], ["K", "2a", 0, 0, 0], ["Sn", "4e", 0, 0, 0.4001], ["Br", "2b", 0, 0, 0.5], ["Br", "4e", 0, 0, 0.3003], ["Br", "8g", 0, 0.5, 0.0932]], "relaxed_in": "r²SCAN+rVV10", "before_relaxation": {"source": "a calculated one from the Alexandria database", "space_group": "I4/mmm", "cell": {"a": 5.867, "c": 29.718}, "sites": [["Cs", "4e", 0, 0, 0.1799], ["K", "2a", 0, 0, 0], ["Sn", "4e", 0, 0, 0.4003], ["Br", "2b", 0, 0, 0.5], ["Br", "4e", 0, 0, 0.3016], ["Br", "8g", 0, 0.5, 0.0944]]}}, "values": {"formation_energy_eV_per_atom": -1.408, "energy_above_hull_meV_per_atom": 53, "cohesive_energy_eV_per_atom": 3.06, "band_gap_eV": 1.08, "gap_is_direct": true, "least_direct_gap_eV": 1.08, "density_g_per_cm3": 3.8, "volume_Å3_per_atom": 40.08, "magnetic_order": "none", "formation_energy_with_spin_orbit_eV_per_atom": -1.401, "band_gap_with_spin_orbit_eV": 0.87, "least_direct_gap_with_spin_orbit_eV": 0.87, "dimensions_of_bonding": 3, "is_polar": false, "nearest_neighbours_Å": {"Sn–Br": 2.88, "Cs–Br": 3.54, "K–Br": 3.95}, "neighbours": {"Cs": "9 Br (1 at 3.54, 4 at 3.80 and 4 at 4.11 Å)", "K": "12 Br (8 at 3.95 and 4 at 4.06 Å) [KBr₁₂ cuboctahedron]", "Sn": "6 Br (4 at 2.88, 1 at 2.90 and 1 at 2.91 Å) [SnBr₆ octahedron, angles 86 to 94°]", "Br1": "2 Sn at 2.91 Å (180° apart) and 4 K at 4.06 Å", "Br2": "1 Sn at 2.90 Å and 5 Cs (1 at 3.54 and 4 at 4.11 Å)", "Br3": "2 Sn at 2.88 Å (172° apart), 2 Cs at 3.80 Å and 2 K at 3.95 Å"}, "lowest_mixture_of_other_formulas": [{"formula": "CsSn2Br5", "space_group": "I4/mcm", "share_of_atoms": 0.571, "formation_energy_eV_per_atom": -1.18, "structure_is_from": "the Materials Project"}, {"formula": "Cs4SnBr6", "space_group": "R-3c", "share_of_atoms": 0.262, "formation_energy_eV_per_atom": -1.741, "structure_is_by_analogy": true}, {"formula": "KBr", "space_group": "Fm-3m", "share_of_atoms": 0.167, "formation_energy_eV_per_atom": -1.979, "structure_is_from": "the Materials Project"}], "energy_above_that_mixture_meV_per_atom": 53}, "repeats": [{"of": "relaxation and ground state", "report": ["VASP relaxed Cs₂KSn₂Br₇ again in r²SCAN+rVV10, from our DFT code's structure but with its own starting spins, with VASP's own PAW files and energies of the elements. Our DFT code's values are in brackets.", "It has space group I4/mmm, with a = 5.751 Å (5.748 Å), c = 29.146 Å (29.117 Å), and no atom shifted by more than 0.008 Å within the cell.", "Formation energy: −1.413 eV per atom (−1.408).", "Volume: 40.16 Å³ per atom (40.08).", "Gap: 1.12 eV (1.08)."], "run_times": {"this_calculation": ["The learned potential PET-OMat, finite-difference Hessian to precondition DFT's relaxation, 2 runs (12 atoms): 11 to 16 s each on 4 vCPUs (Intel Xeon)."]}}], "notes_on_the_results": {"notes": ["Through its 6 Br, Sn shares corners with 5 Sn (Sn–Br–Sn 172 to 180°). That count leaves out Cs and K.", "No moments survive from a start with parallel spins.", "The band gap is direct, at the zone-boundary point k = (0.5, 0.5, 0). Here k is in the reciprocal axes of the conventional cell.", "At its size, the gap in r²SCAN+rVV10 is typically 20 to 40% too narrow, by our tests, and can be under half the real one."], "on_the_method": {"known_error": "On compounds with a large volume per atom in our tests, it missed measured formation enthalpies by 0.06 eV per atom and volumes by 1.7% on average. Its competing phases and elements may have used any of our builds. Put on one zero, their energies agreed within 0.13 meV per atom in nine of ten, but about one magnetic run in fifty ended in another state."}}, "run_times": {"relaxation_and_ground_state": ["The learned potential PET-MAD, first guess at the structure, which DFT may not use (12 atoms): 22 s on 4 vCPUs (Intel Xeon).", "Our DFT code, r²SCAN+rVV10 single point, 2 runs (12 atoms, 25 k-points): 9 s and 14 s (spin-polarised) on 4 vCPUs (Intel Xeon).", "Our DFT code, r²SCAN+rVV10 relaxation (12 atoms, 25 k-points, 6 steps): 17 s on 4 vCPUs (Intel Xeon).", "Our DFT code, r²SCAN+rVV10 relaxation (12 atoms, 100 k-points, 3 steps): 9 s on 16 vCPUs (Intel Xeon).", "Our DFT code, r²SCAN+rVV10 single point with band energies (12 atoms, 25 k-points, bands at 26 k-points): 4 s on 16 vCPUs (Intel Xeon).", "Our DFT code, r²SCAN+rVV10 single point with band energies, 2 runs (12 atoms, 25 k-points): 10 s (bands at 8 k-points) and 12 s (bands at 7 k-points) on 4 vCPUs (Intel Xeon).", "Our DFT code, r²SCAN+rVV10+SOC single point with band energies, 2 runs (12 atoms, 25 k-points): 13 s (bands at 7 k-points) and 13 s (with a search for the band edges over many further k-points) on 16 vCPUs (Intel Xeon).", "Together these used 16 vCPU-minutes."]}}